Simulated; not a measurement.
{"formula": "Zr2Zn3Al", "space_group": "P6_3/mmc", "property": "orbital make-up of the electronic states", "method": {"name": "r²SCAN, with Löwdin's projections of the states", "program": "our DFT code", "known_error": "In our tests on 61 crystals, our DFT code and VASP agreed within 0.05 eV on a centre and 1 point on a share nine times in ten, but another choice of orbitals often changes a share by 10 to 60% of itself, and typically moves a centre by 0.1 eV, or by 0.3 for an early metal's d and 0.7 for a metal's p."}, "notes": ["Our DFT code projects the states on free atoms' orbitals, made orthogonal by Löwdin's method, and our own script averages over energy, so counts and shares are approximate.", "A shell's centre is the mean energy of the middle 80% of its filled states, over all its element's atoms, and its marks are the means around their 10% and 90% points. Its count includes its share of the bonds, so a formally empty shell has one too.", "In our tests against measurement (in arXiv:1505.05245 and arXiv:2007.11150), r²SCAN put the d states of Zn and Cd 1.6 to 3.2 eV too high.", "Energies are from the Fermi level, and states are counted down to −17 eV. A shell may have gaps between its marks, so its centre is a mean and needn't be a level. Weight in a distant band can pull a mark far out, and the centre too.", "Densities of states are of both spins, and are converged to about 5%, except beside narrow peaks and in dips. Those at the Fermi level are averaged over about 0.1 eV, so beside a steep edge they take in its tail.", "The rest of the states lies in shells that aren't named, such as most elements' outer s, or in no orbital, as between the atoms. Most metals' empty p shells aren't projected on, so their neighbours' counts and shares take in part of that weight.", "The remaining notes are on the crystal's structure and ground state.", "r²SCAN can give a metal moments that are too large, or that the real one lacks, and can choose the wrong order."], "caution": "The crystal's structure or ground state is in some doubt; see the notes after the results.", "values": {"filled_shells": {"Zr 4d": {"electrons_per_atom": 3.4, "centre_eV": -1.6, "lower_mark_eV": -5.1, "upper_mark_eV": -0.3}, "Zn 3d": {"electrons_per_atom": 9.9, "centre_eV": -7.43, "lower_mark_eV": -7.9, "upper_mark_eV": -7.0}, "Al 3p": {"electrons_per_atom": 3.1, "centre_eV": -3.07, "lower_mark_eV": -7.2, "upper_mark_eV": -1.0}}, "states_at_the_fermi_level_per_eV_per_atom": 0.34, "mean_states_per_eV_per_atom_in_ranges_from_the_fermi_level": {"−1.5 to 0 eV": 0.67, "−0.3 to 0 eV": 0.46, "0 to 0.3 eV": 0.39, "0 to 1.5 eV": 0.41}, "shares_at_the_fermi_level_percent": {"Zr 4d": 75, "Al 3p": 6, "Zn 3d": 2, "the rest": 18}, "states_at_the_fermi_level_per_eV_per_atom_of_its_element": {"Zr 4d": 0.76, "Zn 3d": 0.011, "Al 3p": 0.13}}, "structure": {"cell": {"a": 5.256, "c": 8.416}, "sites": [["Zr", "4f", "1/3", "2/3", 0.0676], ["Zn", "6h", 0.8264, 0.6528, 0.25], ["Al", "2a", 0, 0, 0]], "relaxed_in": "r²SCAN", "starting_structure": "a calculated one from the Alexandria database"}, "ground_state": {"method": "r²SCAN", "program": "our DFT code", "energy_above_hull_meV_per_atom": 2, "magnetic_order": "antiferromagnetic", "kind_of_order_is_decided_in_this_method": false}, "notes_on_the_results": {"notes": ["Within 1.5 eV of the Fermi level the density of states, per eV and atom and averaged over about 0.1 eV, is highest (0.97) at −0.85 eV. It stays above half of that from −2.18 to −0.18 eV, which reaches beyond those 1.5 eV. Within 1.5 eV of the Fermi level it is lowest (0.21) at +1.20 eV.", "The remaining notes are on the crystal's structure and ground state.", "The magnetic order is undecided, since the lowest states are too close to rank with confidence.", "In its magnetic order, a distortion strains the crystal by up to 0.5% and shifts atoms by up to 0.02 Å, which is averaged out in the structure that is given."]}, "run_times": {"this_property": ["Our DFT code, r²SCAN single point with density of states (24 atoms, 140 k-points, 728-point k-mesh for the density of states, spin-polarised): 2.2 min on 16 vCPUs (Intel Xeon)."]}}